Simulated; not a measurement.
{"step": "CHNH* → CNH* + H*", "face": "tetragonal WSi₂(112)", "about": "Part of a network of reactions for the thermal atomic layer deposition of WSi2 on itself. The slab was cut from the crystal at rev-vdW-DF2's lattice (a = 3.226, c = 7.858 Å), and is 8.4 Å thick, with its lowest 57% of atoms held and Si outermost. In rev-vdW-DF2 it had the lowest surface energy of 19 endings of 9 low-index faces that aren't polar, each in its smallest cell, at chemical potentials midway between those of the film's equilibria with its two neighbouring solids. In rev-vdW-DF2's tests of this slab with Cl, CO and an adatom, a finer k-mesh than the energies' moved an energy of adsorption by up to 0.005 eV (0.3%), a wider cell (where the site was the same) by 0.04 eV (2.4%), and more held layers by 0.09 eV (5.5%), where the percentages are of those energies' mean size. Its outer atoms shift off their symmetric places, in patterns that lie within 0.02 eV a cell of one another. The film is taken to be this form of the crystal, though it may grow in another, or be amorphous.", "method": "Plane-wave PAW DFT in our DFT code. rev-vdW-DF2 made the structures and vibrations, from starts that learned potentials proposed, and r²SCAN+rVV10, optB88-vdW and RPBE are single points on those structures. optB88-vdW is close kin to rev-vdW-DF2, so their agreement shows little, and RPBE has no dispersion, so it binds large fragments too weakly. A star marks what is adsorbed. Each fragment is alone in its cell on a clean face, where a film that grows is crowded and rough. Energies are electronic, with no zero-point energy unless they say so. The slab is W24Si60, with its lowest 48 atoms held, in a cell of 1.24 nm² by 25 Å, with a dipole correction. Its k-mesh is 2×2 shifted for structures and 3×3 for energies, which are extrapolated from a Gaussian smearing of 0.2 eV. Each energy had a search for lower electronic states. rev-vdW-DF2's also tested for a magnet, and the other methods have spin only where it found one. Wavenumbers are with the slab held still, so by the reduced mass the stretch of a bond to one of its atoms is too low, by up to about half where that atom is much the lighter. Reactants and products are each at their lowest found, and apart, from runs that aren't among those timed here. Atoms count as bonded within 1.22 times the sum of their covalent radii plus 0.1 Å, and hollows of different stacking aren't told apart.", "search": "The learned potential PET-MAD began 18 scans and 40 guesses with the bonds half made, and refined the lowest, which it also tried at 24 other places. Another learned potential climbed from 32 copies of the lowest tops. DFT tried 1 of the lowest paths, and a lower one may exist. Moves between sites and conformers are taken to be faster than the step. One calculator jumped between all these structures, which is the likely cause of any warning on its trajectory's energy.", "known_errors": ["Against 15 barriers of small molecules on Ru, Rh, Ir and NiAl, derived from measurements (three are those of functionals that match molecular beams, one of them RPBE), the mean absolute error was 0.41 eV (46% of the mean size) in rev-vdW-DF2, 0.50 (55%) in r²SCAN+rVV10, 0.35 (39%) in optB88-vdW and 0.16 (18%) in RPBE. On average rev-vdW-DF2 put the 7 from the gas 0.56 eV (77%) too low, the 5 splittings on the surface 0.29 eV (31%) too low and the 3 recombinations 0.28 eV (22%) too high. In rev-vdW-DF2, 29 differences between them of over 0.2 eV (0.87 on average) were 58% off, and 86% had the right sign. So rev-vdW-DF2 missed our pass mark (0.2 eV and 25%, with differences under 50% off and 85% right in sign). RPBE met it. Trends between faces are barely tested. No measured case had a halogen, a precursor or a large ligand, or was on Mo or a silicide.", "A random 162 steps were searched again on PET-MAD alone, about three times as hard and from another seed. In rev-vdW-DF2 its top was over 0.1 eV lower (about 14% of a typical barrier) in 24, and that much higher in 11. Only 10 of the lower ones were converged saddles that lead to the products, and those were at most 0.5 eV lower.", "As a test of the program alone, VASP made r²SCAN+rVV10 single points on the same structures for 1099 steps of smaller fragments without spin. Its barriers differed from our DFT code's by a mean 0.004 eV (0.6% of their mean size), and by at most 0.03."], "outcome": "The top is a saddle that was converged on DFT's forces, with a negative curvature along its mode. DFT relaxations from its two sides gave the structures before and after it. Those could stop at 0.05 eV/Å, so either may be a shelf and no true minimum.", "top_above_the_reactants_eV": {"rev-vdW-DF2": 1.09, "r²SCAN+rVV10": 1.2, "optB88-vdW": 1.11, "RPBE": 1.16, "range": "0.11 eV, 10% of their mean size (0.11 eV without RPBE)"}, "reaction_energy_eV": {"rev-vdW-DF2": -0.03, "r²SCAN+rVV10": -0.1, "optB88-vdW": -0.03, "RPBE": 0.11, "range": "0.21 eV, of values near zero (0.07 eV without RPBE)", "signs": "differ, but only by RPBE's"}, "rates": {"about": "By transition-state theory, at kT/h over the highest in free energy of the top and the two sides, with no tunnelling, diffusion or count of equivalent paths. Where two fragments meet, a constant is per site, and is to be multiplied by both coverages. The adsorbate's atoms vibrate harmonically on a rigid slab, with imaginary modes and those under 50 cm⁻¹ raised to that, which understates the entropy of what is loosely bound.", "°C": [200, 300, 400], "forward": {"rev-vdW-DF2_zero_point_change_to_the_top_eV": -0.16, "rev-vdW-DF2_prefactor_over_the_top_at_300_°C_per_s": "3.7e+12", "log10_rate_constant_per_s": {"rev-vdW-DF2": [2.6, 4.4, 5.7], "r²SCAN+rVV10": [1.5, 3.5, 4.9], "optB88-vdW": [2.4, 4.2, 5.5], "RPBE": [1.9, 3.8, 5.1], "range": [1.1, 0.9, 0.8], "range_without_RPBE": [1.1, 0.9, 0.8]}}, "backward": {"rev-vdW-DF2_zero_point_change_to_the_top_eV": -0.06, "rev-vdW-DF2_prefactor_over_the_top_at_300_°C_per_s": "1.2e+13", "log10_rate_constant_per_s": {"rev-vdW-DF2": [1.8, 3.9, 5.3], "r²SCAN+rVV10": [-0.1, 2.2, 3.9], "optB88-vdW": [1.5, 3.6, 5.0], "RPBE": [2.5, 4.4, 5.7], "range": [2.6, 2.2, 1.8], "range_without_RPBE": [1.9, 1.7, 1.4]}}}, "in_rev-vdW-DF2": {"apart": {"CHNH*": "C to 1 Si and 1 W; N to 1 Si", "CNH*": "C to 2 Si and 1 W; N to 1 Si and 1 W", "H*": "H to 1 Si"}, "along_the_path": {"before": {"eV_against_the_top_on_the_structures_mesh": -1.03, "parting_C1–H2_Å": 1.1, "bonded": "C to 1 Si and 1 W; N to 1 Si"}, "top": {"eV_against_the_top_on_the_structures_mesh": 0.0, "parting_C1–H2_Å": 1.66, "bonded": "C to 2 Si and 1 W; H to 1 W; N to 1 Si"}, "after": {"eV_against_the_top_on_the_structures_mesh": -0.11, "parting_C1–H2_Å": 2.26, "bonded": "C to 2 Si and 1 W; H to 1 Si and 1 W; N to 1 Si"}}, "at_the_top": {"bonds_to_the_slab_Å": {"C1–Si(s)": [1.85, 2.17], "C1–W(s)": [2.12], "H2–W(s)": [1.82], "N3–Si(s)": [1.81]}, "own_bonds_Å": {"C1–N3": 1.38, "N3–H4": 1.02}, "bader_charge_e": -1.83, "bader_charges_e": {"C1": -0.69, "H2": -0.16, "N3": -1.36, "H4": 0.38}, "work_function_eV": {"clean": 4.63, "with_it": 4.46}, "d_band_centre_of_the_bonded_atoms_when_clean_eV": -0.31, "largest_move_of_a_slab_atom_Å": 0.77, "wavenumbers_cm-1": "750i 248 348 467 491 538 590 716 1167 1210 1574 3371", "structure_Å": "C1 0.00 0.00 0.47; H2 -1.58 -0.53 0.56; N3 0.11 0.93 1.49; H4 0.93 0.85 2.10; W(s) -1.35 0.03 -1.16; Si(s) 1.28 -0.97 -0.45; Si(s) 0.01 2.14 0.15"}}, "doubts": ["Some of these results are doubtful; see the notes after them."], "notes_on_the_results": {"doubts": ["CNH* moves distant atoms of the slab by up to 0.55 Å, so its energy may include a change of the face itself.", "The top moves an atom of the slab by 0.77 Å, so it doesn't simply lie on the face as that was cut."]}, "run_times": ["a search for a fragment's poses with the learned potential PET-MAD (88 atoms): 153 s on 16 vCPUs (AMD EPYC).", "a search for a step's saddles with the learned potential PET-MAD (88 atoms): 592 s on 16 vCPUs (Intel Xeon).", "rev-vdW-DF2 search for a saddle and its ends in our DFT code, with the learned potential PET-MAD choosing the steps (88 atoms): 580 s on 16 vCPUs (AMD EPYC).", "rev-vdW-DF2 relaxation of a slab in our DFT code (84 atoms): 26 s on 16 vCPUs (AMD EPYC).", "rev-vdW-DF2 single point on a slab in our DFT code, with a search for lower electronic states, 3 runs (84 to 88 atoms): 16 to 188 s each on 16 vCPUs (AMD EPYC).", "r²SCAN+rVV10 single point on a slab in our DFT code, with a search for lower electronic states, 2 runs (84 to 88 atoms): 82 to 164 s each on 16 vCPUs (AMD EPYC).", "optB88-vdW single point on a slab in our DFT code, with a search for lower electronic states, 2 runs (84 to 88 atoms): 29 to 44 s each on 16 vCPUs (AMD EPYC).", "RPBE single point on a slab in our DFT code, with a search for lower electronic states, 2 runs (84 to 88 atoms): 19 to 36 s each on 16 vCPUs (AMD EPYC).", "searches for saddles and their ends with a learned potential, and not DFT (88 atoms): 7 s on one shared H100.", "rev-vdW-DF2 force constants of an adsorbate by finite differences in our DFT code (88 atoms): 607 s on 16 vCPUs (Intel Xeon)."]}